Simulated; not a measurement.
{"formula": "NiSbSe", "space_group": "P2_13", "property": "electron–phonon coupling and superconductivity", "method": {"name": "Harmonic phonons and their coupling to the electrons by linear response in PBEsol, with spin–orbit coupling, and then the isotropic Eliashberg equations, with an assumed μ* of 0.13, the conventional value (arXiv:cond-mat/9604124), which we take at the phonons' root mean square energy", "program": "dft", "known_error": "In our tests on 11 heavy superconductors it gave 0.4 to 3.4 times the measured transition temperatures, and typically 0.8 times."}, "notes": ["The mesh of phonons stands for a supercell 12 Å wide. The electrons' smearing of 0.4 eV, with which the phonons were calculated, can hide a weak charge-density wave. For the sums over the Fermi surface, the phonons and their coupling were interpolated onto a much denser mesh.", "A transition temperature of zero means that none was found down to 0.1 K.", "It's in PBEsol since we don't run r²SCAN's linear response with spin–orbit coupling."], "caution": "Some of these results are doubtful; see the notes after them.", "structure": {"cell": {"a": 6.101}, "sites": [["Ni", "4a", 0.2578, 0.2578, 0.2578], ["Sb", "4a", 0.6209, 0.6209, 0.6209], ["Se", "4a", 0.8737, 0.8737, 0.8737]], "relaxed_in": "r²SCAN", "starting_structure": "a measured one from the Crystallography Open Database"}, "values": {"electron_phonon_coupling_lambda": 0.26, "lambda_by_the_element_that_moves": {"Ni": 0.07, "Sb": 0.1, "Se": 0.09}, "three_lowest_branches_share_of_lambda_percent": 12, "most_strongly_coupled_share_of_the_zone_that_gives_half_of_lambda_percent": 45, "superconducting_temperature_K": 0.0, "superconducting_temperature_at_other_mu_star_K": {"0.10": 0, "0.16": 0}, "superconducting_temperature_anisotropic_K": 0.0, "sommerfeld_coefficient_with_phonon_enhancement_mJ_per_K2_per_mol_of_formula_units": 4.4, "states_of_both_spins_at_fermi_level_per_eV_per_atom": 0.49, "plasma_energy_eV": 3.1, "root_mean_square_fermi_speed_1e6_m_per_s": 0.37, "coupling_weighted_logarithmic_mean_phonon_energy_meV": 16, "coupling_weighted_root_mean_square_phonon_energy_meV": 18, "lambda_times_mean_square_phonon_energy_meV2": 90, "phonon_energy_below_which_half_of_lambda_lies_meV": 17, "highest_phonon_energy_meV": 28}, "ground_state": {"method": "r²SCAN", "program": "dft", "energy_above_hull_meV_per_atom": 0, "magnetic_order": "none"}, "notes_on_the_results": {"notes": ["The values aren't for the structure given, but for the one to which it relaxes again in PBEsol without spin–orbit coupling, where its volume is 3.5% smaller.", "The density of states is averaged over much less than 0.1 eV, and a mean over that range differs from it.", "With an eighth of the points on the mesh for the Fermi surface, λ comes out 2% lower. The full mesh's density of states is within 3% of the converged one. The phonons' own mesh wasn't refined."]}, "run_times": {"this_property": ["PBEsol single point, 2 runs (12 atoms): 6 s (54 k-points) and 14 s (432 k-points) on 4 vCPUs (AMD EPYC).", "PBEsol relaxation (12 atoms, 250 k-points, 6 steps): 19 s on 4 vCPUs (AMD EPYC).", "PBEsol+SOC DFPT electron–phonon coupling with its ground state, Boltzmann resistivity and Eliashberg equations (12 atoms, 6×6×6 k-mesh, 2×2×2 q-mesh, 14×14×14 fine k- and q-mesh): 31 min on 60 vCPUs (Intel Xeon).", "Together these used 32 vCPU-hours."]}}